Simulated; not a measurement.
{"property": "binding energies and charge levels of a defect pair", "host": "diamond", "formula": "C", "space_group": "Fd-3m", "defect": "As on a site of C next to Sn on a site of C", "symbol": "As_C–Sn_C", "method": "The defects' values and the gaps are calculated by DFT, and not measured. The main ones are the hybrid HSE06's, with r²SCAN's beside them where those were obtained. The program is the DFT code, a plane-wave PAW code, at 420 eV, with one mean-value k-point in each supercell. In every functional the cell is held at r²SCAN's lattice, and the host's sites and the distances between them are r²SCAN's. At each charge r²SCAN relaxed many starts in the small cell (sites, bonds made or broken, spins and random moves), and the best of those in the main cell. HSE06 then relaxed the best few at the charges that might be stable, with further starts where a carrier might settle on one atom. In the main cell the lowest states' energies add r²SCAN's change from that k-point to a 2×2×2 mesh. Charged cells have Kumagai and Oba's correction (Phys. Rev. B 89, 195205), by our own code, with the static permittivity. Band edges are the perfect crystal's in the same functional, a hybrid's from a coarse mesh plus r²SCAN's change to a fine one, and they aren't shifted to the measured gap. As a check of the size, r²SCAN's lowest structures were relaxed again in the large cell. There is no spin–orbit coupling, dispersion term or vibrational energy. Each run's spin is collinear and fixed. Open shells with no net spin were tried only on dangling bonds in a covalent crystal, or where some moments had turned over by themselves. Holes on separate anions were mostly tried only with parallel spins, so their net spin is undecided.", "known_error": "Against 60 measured levels of pairs, most of them in Si and none a deep one in an oxide, this method's HSE06 missed by 0.09 eV on average and by at most 0.42, so close levels or spins may be in the wrong order, and 14 of the 60 came out metastable or at or beyond a band's edge. Against 18 measured binding energies HSE06 missed by 0.21 eV on average and by at most 0.74, nearly always binding too strongly. Other functionals' values weren't checked against measurements. Levels in wide-gap oxides and nitrides are probably less sure, since they move with the share of exact exchange. The large cell moved about 95% of r²SCAN's levels and bindings by 0.09 eV or less, though it tends to move a layered host's further. Searching 61 defects again, with three times the random moves, found a lower state in HSE06 for 5 of them, by 0.2 to 0.5 eV, and at 7 of 183 stable charges.", "definitions": "The two parts are nearest neighbours of their kinds of site, and an interstitial lies beside its partner or on an atom beside it. A binding energy is the separate parts' energy less the pair's, so it's positive where they attract. At a fixed charge the parts share it in the cheapest way that their counted states allow, which may leave a hole (h⁺) or an electron (e⁻) to the crystal. At a given Fermi level each has its own stable charge, and electrons come and go at that level. A neutral defect is the lowest of its neutral state and its charged ones with their carriers given to the crystal, at the band's edge or self-trapped. Each charge has the lowest sites, shape and spin that were found for it, so a level may join states on unlike sites. Levels are thermodynamic. Stable charges, structures and unlabelled values are HSE06's. A level at or just beyond an edge is of a localised state, and may lie inside the real gap, above all where HSE06's is too narrow. Another functional's values are for the same charges, from its own valence band, and may lie outside its own gap. They're left out where no such state was obtained in it, or its lowest isn't counted. A state isn't counted if a carrier has over 30% of its weight spread on the far half of the atoms, so shallow, hydrogen-like levels are missing, and such a donor or acceptor shows as charged across the gap. Nor is one in which the host breaks down at an extreme charge, by joining its anions with more holes than the parts bring or by further atoms leaving their sites, though most that have a milder charge's shape do count, as do most pairs with v_O at +2. Such states weren't searched in full. A state's energy is its cell's less the perfect cell's, with its electrons exchanged at the valence band's top and no reservoir for its atoms. Its nearest atoms are in Å from its middle. An atom's moment is the spin in its share of the cell, which can be a neighbour's dangling bond's. A small v is a vacancy.", "notes_with_values_in_HSE06_unless_they_name_another_method": ["Some of these results are doubtful; see the notes after them."], "band_gap_eV": {"HSE06": 5.3, "r2SCAN": 4.36}, "binding_energies": {"at_fixed_charge": [{"reaction": "As_C(+1) + Sn_C(0) → As_C–Sn_C(+1)", "binding_eV": {"HSE06": -2.9, "r2SCAN": -2.92, "r2SCAN_in_the_large_cell": -2.81}}, {"reaction": "As_C(0) + Sn_C(0) → As_C–Sn_C(0)", "binding_eV": {"HSE06": -2.34, "r2SCAN": -2.48, "r2SCAN_in_the_large_cell": -2.45}}], "by_fermi_level_in_HSE06": [{"fermi_level": "the valence band's top", "reaction": "As_C(+1) + Sn_C(0) → As_C–Sn_C(+1)", "binding_eV": {"HSE06": -2.9}}, {"fermi_level": "mid-gap", "reaction": "As_C(+1) + Sn_C(0) → As_C–Sn_C(+1)", "binding_eV": {"HSE06": -2.9}}, {"fermi_level": "the conduction band's bottom", "reaction": "As_C(0) + Sn_C(0) → As_C–Sn_C(0)", "doubt": "Undecided, since in HSE06 it would move by +3.1 eV with the rearranged states that aren't counted.", "binding_eV": {"HSE06": -2.34}}], "between_neutral_defects_in_HSE06": {"binding_eV": {"HSE06": -2.34}, "with_their_carriers_in_the_crystal": []}, "further_apart_in_r2SCAN": {"charge": 1, "about": "Some pairings beyond nearest neighbours, on the nearest pair's kinds of site, each relaxed once at its spin, with no search. A negative energy means that it's bound more strongly.", "pairings": [{"sites_apart_Å": 2.52, "energy_above_the_nearest_pair_eV": {"r2SCAN": -2.94}}, {"sites_apart_Å": 2.95, "energy_above_the_nearest_pair_eV": {"r2SCAN": -3.23}}, {"sites_apart_Å": 3.56, "energy_above_the_nearest_pair_eV": {"r2SCAN": -2.89}}]}}, "stable_charges_in_HSE06": [1, 0], "charge_transition_levels": [{"transition": "(+1/0)", "above_valence_band_eV": {"HSE06": 4.53, "r2SCAN": 3.89, "r2SCAN_in_the_large_cell": 3.87}, "below_conduction_band_in_HSE06_eV": 0.77}], "levels_at_or_just_beyond_an_edge_in_HSE06": [{"transition": "(0/-1)", "above_valence_band_eV": {"HSE06": 5.3, "r2SCAN": 4.59, "r2SCAN_in_the_large_cell": 4.54}, "below_conduction_band_in_HSE06_eV": 0.01}], "parts_alone": {"As_C": {"stable_charges_in_HSE06": [1, 0], "charge_transition_levels": [{"transition": "(+1/0)", "above_valence_band_eV": {"HSE06": 5.09, "r2SCAN": 4.33, "r2SCAN_in_the_large_cell": 4.23}, "below_conduction_band_in_HSE06_eV": 0.21}]}, "Sn_C": {"stable_charges_in_HSE06": [0], "charge_transition_levels": []}}, "states": [{"method": "HSE06, with r²SCAN's change to the finer mesh in its energy", "charge": 3, "stable_for_fermi_levels_eV": null, "net_spin_μB": 0, "structure": "One As lies on a 4-fold site of C, with 3 C at 1.74 Å and 1 Sn at 2.23 Å. One Sn lies 0.41 Å from a 4-fold site of C, with 6 C at 1.86 to 2.31 Å and 1 As at 2.23 Å. Those two atoms are 2.23 Å apart.", "energy_eV": {"HSE06": -10359.784}, "of_which_Kumagai_Oba_correction_eV": 3.688}, {"method": "HSE06, with r²SCAN's change to the finer mesh in its energy", "charge": 2, "stable_for_fermi_levels_eV": null, "net_spin_μB": 1, "structure": "One Sn lies 0.38 Å from a 4-fold site of C, with 6 C at 1.86 to 2.34 Å and 1 As at 2.20 Å. One As lies on a 4-fold site of C, with 3 C at 1.74 to 1.75 Å and 1 Sn at 2.20 Å. Those two atoms are 2.20 Å apart. Its largest moments, in μB, are 0.22 on As and 0.10 on Sn.", "energy_eV": {"HSE06": -10361.097}, "of_which_Kumagai_Oba_correction_eV": 1.966}, {"method": "HSE06, with r²SCAN's change to the finer mesh in its energy", "charge": 1, "stable_for_fermi_levels_eV": [0.0, 4.53], "net_spin_μB": 0, "structure": "One As lies on a 4-fold site of C, with 3 C at 1.75 Å and 1 Sn at 2.15 Å. One Sn lies 0.33 Å from a 4-fold site of C, with 6 C at 1.86 to 2.38 Å and 1 As at 2.15 Å. Those two atoms are 2.15 Å apart.", "energy_eV": {"HSE06": -10361.716}, "of_which_Kumagai_Oba_correction_eV": 0.7, "nearest_atoms": ["As -0.62 0.62 -0.62", "Sn 0.62 -0.62 0.62", "C -1.52 -0.58 -1.52", "C 0.58 1.52 -1.52", "C -1.52 1.52 0.58", "C -0.70 -1.54 1.54", "C 1.54 0.70 1.54", "C 1.54 -1.54 -0.70"]}, {"method": "HSE06, with r²SCAN's change to the finer mesh in its energy", "charge": 0, "stable_for_fermi_levels_eV": [4.53, 5.3], "net_spin_μB": 1, "structure": "One As lies 0.45 Å from a 4-fold site of C, with 6 C at 1.78 to 2.29 Å and 1 Sn at 2.16 Å. One Sn lies on a 4-fold site of C, with 6 C at 1.87 to 2.49 Å and 1 As at 2.16 Å. Those two atoms are 2.16 Å apart. Its largest moments, in μB, are 0.20 on As, 0.13 on C, 0.13 on C and 0.10 on C.", "energy_eV": {"HSE06": -10357.185}, "of_which_Kumagai_Oba_correction_eV": 0, "nearest_atoms": ["As 0.62 -0.62 0.63", "Sn -0.62 0.62 -0.63", "C 1.44 -1.44 -0.73", "C 1.45 0.74 1.43", "C -0.74 -1.45 1.43", "C -1.63 1.63 0.58", "C -1.63 -0.59 -1.64", "C 0.59 1.63 -1.64"]}, {"method": "HSE06, with r²SCAN's change to the finer mesh in its energy", "charge": -1, "stable_for_fermi_levels_eV": null, "net_spin_μB": 0, "structure": "One As lies 0.55 Å from a 4-fold site of C, with 6 C at 1.82 to 2.26 Å and 1 Sn at 2.16 Å. One Sn lies on a 4-fold site of C, with 6 C at 1.88 to 2.54 Å and 1 As at 2.16 Å. Those two atoms are 2.16 Å apart.", "energy_eV": {"HSE06": -10351.89}, "of_which_Kumagai_Oba_correction_eV": -0.131}, {"method": "HSE06, with r²SCAN's change to the finer mesh in its energy", "charge": -2, "stable_for_fermi_levels_eV": null, "net_spin_μB": 1, "structure": "One Sn lies 0.49 Å from a 4-fold site of C, with 6 C at 1.98 to 2.33 Å and 1 As at 2.52 Å. One As lies between the sites, with 7 C at 1.68 to 2.21 Å and 1 Sn at 2.52 Å. A 4-fold site of C is empty, 1.05 Å from the Sn and 1.53 Å from the As. Those two atoms are 2.52 Å apart. Of the host's other atoms, these have drawn apart: C–C from 1.54 to 2.50 Å and C–C from 1.54 to 2.33 Å. Its largest moments, in μB, are 0.51 on C and 0.10 on C.", "energy_eV": {"HSE06": -10345.971}, "of_which_Kumagai_Oba_correction_eV": 0.424}, {"method": "HSE06, with r²SCAN's change to the finer mesh in its energy", "charge": -3, "stable_for_fermi_levels_eV": null, "net_spin_μB": 0, "structure": "One As lies between the sites, with 8 C at 1.77 to 2.33 Å. One Sn lies 0.43 Å from a 4-fold site of C, with 6 C at 1.97 to 2.41 Å and 1 As at 2.54 Å. A 4-fold site of C is empty, 1.48 Å from the As and 1.11 Å from the Sn. Those two atoms are 2.54 Å apart. Of the host's other atoms, these have drawn apart: C–C from 1.54 to 2.40 Å, C–C from 1.54 to 2.44 Å and C–C from 1.54 to 2.11 Å.", "energy_eV": {"HSE06": -10339.978}, "of_which_Kumagai_Oba_correction_eV": 1.391}], "search": {"charges_tried": [-3, -2, -1, 0, 1, 2, 3], "r2SCAN_relaxations_in_the_small_cell": 385, "r2SCAN_relaxations_in_the_main_cell": 23, "HSE06_relaxations": 13}, "host_crystal": {"lattice": "relaxed in r²SCAN", "primitive_cell_Å": ["0.0000 1.7800 -1.7800", "-1.7800 -1.7800 0.0000", "0.0000 1.7800 1.7800"], "atoms_Å": ["C -1.3350 0.4450 -1.3350", "C -0.4450 1.3350 1.3350"], "static_permittivity_in_r2SCAN_xx_yy_zz": [5.8, 5.8, 5.8], "supercells": {"small": {"atoms": 96, "nearest_image_Å": 8.7}, "main": {"atoms": 216, "nearest_image_Å": 10.7, "matrix": [[-3, 0, 3], [-3, 0, -3], [-3, -6, -3]], "k_point": [0.23, -0.23, -0.25]}, "large": {"atoms": 512, "nearest_image_Å": 14.2}}}, "notes_on_the_results": {"notes_with_values_in_HSE06_unless_they_name_another_method": ["As_C–Sn_C(+1) moves, in r²SCAN, by -0.23 eV in the large cell, so its energy isn't converged with the size.", "As_C–Sn_C(0) moves, in r²SCAN, by -0.24 eV in the large cell, so its energy isn't converged with the size.", "As_C–Sn_C(-1) moves, in r²SCAN, by -0.30 eV in the large cell, so its energy isn't converged with the size.", "As_C–Sn_C(-3) has a state in which atoms of the host have left their sites, which isn't counted, whether the host or a guest holds the further electrons. It would lie under the more positive charges for a Fermi level above 4.33 eV."]}, "run_times": ["search of many r²SCAN relaxations, four at a time, in the small cell, 10 runs (96 atoms): 308 to 1,186 s each on 16 vCPUs (AMD EPYC, Intel Xeon).", "r²SCAN relaxation, in the main cell, 27 runs: 29 to 186 s each on 8 vCPUs (AMD EPYC, Intel Xeon).", "HSE06 band edges, in the primitive cell (2 atoms): 8 s on 32 vCPUs (AMD EPYC).", "r²SCAN band edges, in the primitive cell, 2 runs (2 atoms): 6 to 27 s each on 32 vCPUs (AMD EPYC).", "HSE06 relaxation, in the main cell, 14 runs: 4 to 12 s each on one H100.", "r²SCAN single point, in the main cell on 2×2×2 k-points, 23 runs: 36 to 177 s each on 16 vCPUs (AMD EPYC, Intel Xeon).", "r²SCAN single point, in the main cell, 9 runs: 22 to 63 s each on 8 vCPUs (AMD EPYC, Intel Xeon).", "r²SCAN relaxation, in the large cell: 44 s on 32 vCPUs (AMD EPYC).", "r²SCAN relaxation, in the large cell, 3 runs: 5 to 8 s each on one H100."]}